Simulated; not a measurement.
{"formula": "La2Np2O9", "space_group": "P-1", "property": "orbital make-up of the electronic states", "method": {"name": "r²SCAN+U (U = 1 eV on Np), with Löwdin's projections of the states", "program": "dft", "known_error": "We haven't tested it with a U on an f shell, and without a U another choice of orbitals often changes a share by 10 to 60% of itself, and typically moves a centre by 0.1 eV, or by 0.3 for an early metal's d and 0.7 for a metal's p."}, "notes": ["The DFT code projects the states on free atoms' orbitals, made orthogonal by Löwdin's method, and our own script averages over energy, so counts and shares are approximate.", "A shell's centre is the mean energy of the middle 80% of its filled states, over all its element's atoms, and its marks are the means around their 10% and 90% points. Its count includes its share of the bonds, so a formally empty shell has one too.", "What a shell has below the lowest energy that is counted, as in the 2s bands of N, O and F, is left out, so its count can be short.", "Energies are from the valence-band top, and states are counted down to −12 eV. A shell may have gaps between its marks, so its centre is a mean and needn't be a level. Weight in a distant band can pull a mark far out, and the centre too.", "The U lowers the filled states of the shell that it acts on and raises the empty ones, so these figures depend on its size.", "In reality the 5f states of Np are much changed by spin–orbit coupling and by correlation, which are left out, so their figures are only a rough guide.", "The shares of the highest filled and the lowest empty state are means over any states that are degenerate with them. Those within 0.3 eV can differ, since a flatter band nearby can outweigh that state.", "The rest of the states lies in shells that aren't named, such as most elements' outer s, or in no orbital, as between the atoms. Most metals' empty p shells aren't projected on, so their neighbours' counts and shares take in part of that weight.", "The d shells of La and Np are wide enough to take in part of the neighbours' states, so their weight in the filled states can be too high.", "The f shell of La is empty in the free atom, so its count is mixed in from other states, and its weight in the filled states depends much on the projection.", "The remaining notes are on the crystal's structure and ground state.", "The ground state's moments on neptunium are the spins alone, without the orbital moments that spin–orbit coupling brings. The real moments on neptunium, and their order, may be quite different, or they may vanish.", "With spin–orbit coupling a gap in r²SCAN+U is usually too narrow, so it needn't be nearer the real one than the gap without.", "r²SCAN+U can choose the wrong magnetic order, or give one to a crystal that really has none."], "caution": "The crystal's structure or ground state is in some doubt; see the notes after the results.", "structure": {"cell": {"a": 7.287, "b": 7.478, "c": 7.876, "alpha": 90.32, "beta": 116.38, "gamma": 94.6}, "sites": [["La", "2i", 0.1525, 0.3754, 0.2548], ["La", "2i", 0.1844, 0.1978, 0.7945], ["Np", "2i", 0.302, 0.7498, 0.7062], ["Np", "2i", 0.3197, 0.8343, 0.2184], ["O", "2i", 0.0029, 0.7867, 0.5521], ["O", "2i", 0.042, 0.6681, 0.0832], ["O", "2i", 0.1541, 0.003, 0.2385], ["O", "2i", 0.1801, 0.5244, 0.7646], ["O", "2i", 0.2666, 0.8973, 0.9285], ["O", "2i", 0.3205, 0.6524, 0.458], ["O", "2i", 0.3816, 0.0087, 0.6502], ["O", "2i", 0.3966, 0.2738, 0.1365], ["O", "2i", 0.4773, 0.6613, 0.1999]], "relaxed_in": "r²SCAN+U (U = 1 eV on Np)", "starting_structure": "a guess, made by putting other elements into another crystal's structure, and relaxing or resizing it with learned potentials"}, "values": {"filled_shells": {"La 5d": {"electrons_per_atom": 1.0, "centre_eV": -2.55, "lower_mark_eV": -3.8, "upper_mark_eV": -0.9}, "La 4f": {"electrons_per_atom": 0.2, "centre_eV": -1.56, "lower_mark_eV": -3.1, "upper_mark_eV": -0.4}, "Np 6d": {"electrons_per_atom": 1.6, "centre_eV": -3.23, "lower_mark_eV": -4.0, "upper_mark_eV": -1.9}, "Np 5f": {"electrons_per_atom": 3.6, "centre_eV": -1.34, "lower_mark_eV": -2.9, "upper_mark_eV": -0.1}, "O 2p": {"electrons_per_atom": 4.5, "centre_eV": -2.07, "lower_mark_eV": -3.7, "upper_mark_eV": -0.5}}, "shares_within_0.3_eV_of_the_valence_band_top_percent": {"Np 5f": 50, "O 2p": 44, "La 5d": 1, "La 4f": 1, "the rest": 4}, "shares_within_0.3_eV_of_the_conduction_band_bottom_percent": {"Np 5f": 87, "O 2p": 9, "La 5d": 1, "Np 6d": 1, "La 4f": 1, "the rest": 2}, "shares_of_the_highest_filled_state_percent": {"O 2p": 49, "Np 5f": 45, "La 5d": 1, "La 4f": 1, "the rest": 4}, "shares_of_the_lowest_empty_state_percent": {"Np 5f": 89, "O 2p": 6, "La 5d": 1, "La 4f": 1, "the rest": 2}}, "ground_state": {"method": "r²SCAN+U", "program": "dft", "energy_above_hull_meV_per_atom": 0, "magnetic_order": "ferrimagnetic"}, "notes_on_the_results": {"notes": ["The remaining notes are on the crystal's structure and ground state.", "The electrons with a U may settle in several states, and this is the lowest that a search found in this cell."]}, "run_times": {"this_property": ["r²SCAN+U single point with density of states (26 atoms, 4×4×4 k-mesh, 576-point k-mesh for the density of states, spin-polarised): 6.8 min on 16 vCPUs (Intel Xeon)."]}}